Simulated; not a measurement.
{"formula": "LiAgH2F8", "space_group": "P-1", "property": "relaxed structure and formation energy", "method": {"name": "r²SCAN+rVV10", "program": "dft", "known_error": "On molecular and organic crystals with hydrogen in our tests, none with a Hubbard U, it put 14 formation energies 0.1 eV per atom below their measured enthalpies, and made volumes 5% too small, on average. Its competing phases and elements may have used any of our builds. Put on one zero, their energies agreed within 0.13 meV per atom in nine of ten, but about one magnetic run in fifty ended in another state."}, "notes": ["A learned potential took the relaxation's first steps, and DFT finished it. No distortion of lower symmetry was looked for, except any that an order of spins or orbitals brings, so the crystal may be unstable against one.", "The hull is built from a list of measured and predicted phases of these elements, in the same method. Most of those were relaxed by a learned potential and then loosely by DFT, which in a few left the potential's cell as it was.", "In our tests the cohesive energies of 22 transition metals missed by 0.4 eV per atom on average, and a compound carries its elements' errors in proportion.", "A label such as F1 counts that element's sites, in the structure's order.", "Through its 6 F, Li shares edges with 2 Ag. Through its 6 F, Ag shares edges with 2 Li.", "The formation energy is relative to bcc Li, fcc Ag, H₂ molecules and F₂ molecules.", "Our list of phases has no other structure of this formula, so none was compared.", "In our tests on oxides and fluorides of Cu or Ag that is beyond divalent, the gap in r²SCAN+rVV10 was typically 45 to 65% narrower than HSE06's, which may itself be too wide."], "values": {"formation_energy_eV_per_atom": -1.514, "energy_above_hull_meV_per_atom": 28, "cohesive_energy_eV_per_atom": 2.89, "band_gap_eV": 1.87, "gap_is_direct": false, "least_direct_gap_eV": 1.89, "density_g_per_cm3": 3.4, "volume_Å3_per_atom": 10.95, "magnetic_order": "none", "dimensions_of_bonding": 1, "is_polar": false, "nearest_neighbours_Å": {"H–F": 0.94, "Ag–F": 1.89, "Li–F": 1.96}, "neighbours": {"Li": "6 F (2 at 1.96, 2 at 2.04 and 2 at 2.06 Å) [LiF₆ octahedron, angles 77 to 103°]", "Ag": "6 F (4 at 1.89 and 2 at 1.90 Å) [AgF₆ octahedron, angles 84 to 96°]", "H": "1 F at 0.94 Å, facing 1 F at 1.83 Å (F–H···F 148°)", "F1 and F2": "1 Ag at 1.89 to 1.90 Å and 1 Li at 2.04 to 2.06 Å", "F3": "1 H at 1.83 Å (bonded to another atom) and 1 Ag at 1.89 Å", "F4": "1 H at 0.94 Å and 1 Li at 1.96 Å"}, "shortest_distances_of_other_pairs_Å": {"Li–Ag": 3.01}, "lowest_mixture_of_other_formulas": [{"formula": "LiAgF6", "space_group": "R-3", "share_of_atoms": 0.667, "formation_energy_eV_per_atom": -1.474, "structure_is_by_analogy": true}, {"formula": "HF", "space_group": "Cmc2_1", "share_of_atoms": 0.333, "formation_energy_eV_per_atom": -1.678, "structure_is_from": "our own calculations"}], "energy_above_that_mixture_meV_per_atom": 28}, "structure": {"cell": {"a": 4.617, "b": 4.738, "c": 6.014, "alpha": 88.25, "beta": 88.53, "gamma": 88.62}, "sites": [["Li", "1a", 0, 0, 0], ["Ag", "1b", 0, 0, 0.5], ["H", "2i", 0.3154, 0.3605, 0.8125], ["F", "2i", 0.2, 0.8082, 0.7332], ["F", "2i", 0.2249, 0.8411, 0.2653], ["F", "2i", 0.2594, 0.3015, 0.5173], ["F", "2i", 0.277, 0.3061, 0.9621]], "relaxed_in": "r²SCAN+rVV10", "before_relaxation": {"source": "a calculated one from the Alexandria database", "space_group": "P-1", "cell": {"a": 4.802, "b": 4.944, "c": 6.253, "alpha": 88.19, "beta": 88.47, "gamma": 87.03}, "sites": [["Li", "1a", 0, 0, 0], ["Ag", "1b", 0, 0, 0.5], ["H", "2i", 0.2959, 0.3257, 0.7933], ["F", "2i", 0.1894, 0.7986, 0.7303], ["F", "2i", 0.2271, 0.846, 0.2675], ["F", "2i", 0.2551, 0.2888, 0.5294], ["F", "2i", 0.2717, 0.291, 0.9449]]}}, "notes_on_the_results": {"notes": ["The strongest bonds, judged by their lengths, form chains, and the shortest contact between those is H–F at 2.22 Å. Between atoms other than H it is F–F at 2.73 Å.", "No moments survive from a start with parallel spins.", "The band gap is indirect, from the zone-boundary point k = (0.5, 0.5, 0) to a point near k = (0.27, −0.13, 0.5). The least direct gap lies at the zone-boundary point k = (0.5, 0.5, 0). Here k is in the reciprocal axes of the conventional cell."]}, "run_times": {"relaxation_and_ground_state": ["The learned potential PET-MAD, first guess at the structure, which DFT may not use (12 atoms): 14 s on 4 vCPUs (AMD EPYC).", "r²SCAN+rVV10 single point (12 atoms, 64 k-points, spin-polarised): 4 s on 16 vCPUs (Intel Xeon).", "r²SCAN+rVV10 relaxation, 3 runs (12 atoms): from 10 s (72 k-points, 2 steps) to 19 s (64 k-points, 11 steps) on 16 vCPUs (Intel Xeon), summing to 44 s.", "r²SCAN+rVV10 single point with band energies (12 atoms, 72 k-points, bands at 234 k-points): 11 s on 16 vCPUs (Intel Xeon).", "r²SCAN+rVV10 single point with band energies (12 atoms, 72 k-points, bands at 29 k-points): 16 s on 4 vCPUs (Intel Xeon).", "Together these used 18 vCPU-minutes."]}}